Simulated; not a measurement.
{"series": "Scattering at the faces of Al3Ta (D022), flat and bare", "what_changes": "the face", "about": "These values are gathered from the members' own records, and the series may have further members that aren't given here. A pair of members is compared in the methods that have both. The methods disagree on it if two put it in opposite orders, each by more than any stated margin, and it's otherwise too close to tell if one is within that margin. Signs are counted likewise. A percentage is null where the mean size is within the margin. Agreement between methods doesn't show that they're right.", "quantities": [{"quantity": "drift_lost", "methods_and_checks": ["Plane-wave PAW DFT in the DFT code gave the probabilities with which the face reflects each Bloch state at the Fermi level of a half-infinite crystal into each other one. Boltzmann's equation then gave what that costs a current along the face, with the crystal's own band velocities and one mean free path for all states. Nothing is fitted. Each face is flat, and was relaxed in r²SCAN in its smallest repeat. All methods share those structures. Faces and their endings were chosen by their geometry, and not by their energies. drift_lost is 0 for a face that keeps every electron's velocity along it, and 1 for a diffuse one, and it passes 1 where electrons are turned back. One minus it is the specularity that gives a thick film the same resistivity under Fuchs' boundary condition on this crystal's own Fermi surface. That isn't the one that the free-electron formula would fit, nor the share that keeps its wavevector. The added resistivity times the thickness is for one such face on a film that is much thicker than the mean free path, and doesn't depend on that path. Both are means over the current's directions in the face, unless one is named. A point defect's cross-section is the rise in drift_lost over the flat bare face's, times the area for each defect. The atoms are frozen. Left out are roughness on scales beyond the cell, any conduction by surface states or by a covering layer itself, collisions while an electron lingers at the face, and a thin film's own quantised bands. This method missed its lab check. The main method differed from 14 measured rises in resistivity of thin single-crystal films, of 6 elemental metals, by a factor of 1.8 on average (all too low), with a guessed roughness or cover and the other face diffuse. In the one magnet it was over fourfold too low. It differed from 12 measured effects of covering or roughening a face by a factor of 2.0 on average, and on differences between one metal's covers did hardly better than predicting none. Nearly all of those measurements are from one laboratory. No compound has a firm check. Earlier calculations of scattering at faces missed too. For adsorbates in eight small cells, a cutoff of 570 eV, a thicker slab and a denser self-consistent mesh each moved drift_lost by at most 1.5%, four times the summed k-points by at most 3% (but one bare face's by 7%), and a deeper and finer relaxation by at most 6%. Cells 1.5 times as wide moved it by at most 3% for four rough faces and by +13% for an oxidised one, and raised four lone adsorbates' cross-sections by 0 to 23%. A smearing of 0.2 eV can itself change a face's reflections. Quantum wave packets, in tight-binding models fitted to DFT, were run on wide unrelaxed films 4 to 10 nm thick, with a lifetime of 15 fs. Their rise over the bulk's resistivity was the following multiple of this model's for the same finite film: 1.07 to 1.4 for rough Cu(111) and Cu(100), 1.4 to 1.6 for rough Rh(111), 1.6 to 2.4 for rough Mo(100), 0.8 to 0.9 for flat Cu(111), 1.2 to 1.3 for flat Rh(111), and 1.6 to 1.9 for flat Mo(100). On flat Cu(100) they gave a rise of 2 to 4%, where this model gives under 0.5%."], "members": [{"member": "Al3Ta(001), ending in Al", "note": "Its values are averaged over the thermal window at 300 K, and aren't the Fermi level's alone. With one lifetime in place of one path, its drift_lost in r²SCAN is 0.06.", "r²SCAN": 0.024, "PBEsol": 0.028, "LAK": 0.017, "PBEsol+SOC": 0.053}, {"member": "Al3Ta(112)", "note": "Its values are averaged over the thermal window at 300 K, and aren't the Fermi level's alone. With one lifetime in place of one path, its drift_lost in r²SCAN is 0.65.", "r²SCAN": 0.677, "PBEsol": 0.685, "LAK": 0.65, "PBEsol+SOC": 0.629}], "agreement": {"margin": 0.02, "all methods": {"on_each_member's_sign": {"agree": 1, "disagree": 0, "too_close_to_tell": 1}, "on_each_pair's_order": {"agree": 1, "disagree": 0}}, "PBEsol against r²SCAN": {"on_each_member's_sign": {"agree": 2, "disagree": 0}, "on_each_pair's_order": {"agree": 1, "disagree": 0}, "mean_difference": 0.006, "mean_absolute_difference_as_percent_of_the_mean_size": 1.7, "mean_absolute_difference_in_changes_between_members_as_percent_of_their_mean_size": 0.6}, "LAK against r²SCAN": {"on_each_member's_sign": {"agree": 1, "disagree": 0, "too_close_to_tell": 1}, "on_each_pair's_order": {"agree": 1, "disagree": 0}, "mean_difference": -0.017, "mean_absolute_difference_as_percent_of_the_mean_size": 4.9, "mean_absolute_difference_in_changes_between_members_as_percent_of_their_mean_size": 3.1}, "PBEsol+SOC against r²SCAN": {"on_each_member's_sign": {"agree": 2, "disagree": 0}, "on_each_pair's_order": {"agree": 1, "disagree": 0}, "mean_difference": -0.0095, "mean_absolute_difference_as_percent_of_the_mean_size": 11.0, "mean_absolute_difference_in_changes_between_members_as_percent_of_their_mean_size": 11.8}}}, {"quantity": "one face's added resistivity times the film's thickness, in µΩ cm nm", "methods_and_checks": ["Plane-wave PAW DFT in the DFT code gave the probabilities with which the face reflects each Bloch state at the Fermi level of a half-infinite crystal into each other one. Boltzmann's equation then gave what that costs a current along the face, with the crystal's own band velocities and one mean free path for all states. Nothing is fitted. Each face is flat, and was relaxed in r²SCAN in its smallest repeat. All methods share those structures. Faces and their endings were chosen by their geometry, and not by their energies. drift_lost is 0 for a face that keeps every electron's velocity along it, and 1 for a diffuse one, and it passes 1 where electrons are turned back. One minus it is the specularity that gives a thick film the same resistivity under Fuchs' boundary condition on this crystal's own Fermi surface. That isn't the one that the free-electron formula would fit, nor the share that keeps its wavevector. The added resistivity times the thickness is for one such face on a film that is much thicker than the mean free path, and doesn't depend on that path. Both are means over the current's directions in the face, unless one is named. A point defect's cross-section is the rise in drift_lost over the flat bare face's, times the area for each defect. The atoms are frozen. Left out are roughness on scales beyond the cell, any conduction by surface states or by a covering layer itself, collisions while an electron lingers at the face, and a thin film's own quantised bands. This method missed its lab check. The main method differed from 14 measured rises in resistivity of thin single-crystal films, of 6 elemental metals, by a factor of 1.8 on average (all too low), with a guessed roughness or cover and the other face diffuse. In the one magnet it was over fourfold too low. It differed from 12 measured effects of covering or roughening a face by a factor of 2.0 on average, and on differences between one metal's covers did hardly better than predicting none. Nearly all of those measurements are from one laboratory. No compound has a firm check. Earlier calculations of scattering at faces missed too. For adsorbates in eight small cells, a cutoff of 570 eV, a thicker slab and a denser self-consistent mesh each moved drift_lost by at most 1.5%, four times the summed k-points by at most 3% (but one bare face's by 7%), and a deeper and finer relaxation by at most 6%. Cells 1.5 times as wide moved it by at most 3% for four rough faces and by +13% for an oxidised one, and raised four lone adsorbates' cross-sections by 0 to 23%. A smearing of 0.2 eV can itself change a face's reflections. Quantum wave packets, in tight-binding models fitted to DFT, were run on wide unrelaxed films 4 to 10 nm thick, with a lifetime of 15 fs. Their rise over the bulk's resistivity was the following multiple of this model's for the same finite film: 1.07 to 1.4 for rough Cu(111) and Cu(100), 1.4 to 1.6 for rough Rh(111), 1.6 to 2.4 for rough Mo(100), 0.8 to 0.9 for flat Cu(111), 1.2 to 1.3 for flat Rh(111), and 1.6 to 1.9 for flat Mo(100). On flat Cu(100) they gave a rise of 2 to 4%, where this model gives under 0.5%."], "members": [{"member": "Al3Ta(001), ending in Al", "note": "Its values are averaged over the thermal window at 300 K, and aren't the Fermi level's alone. With one lifetime in place of one path, its drift_lost in r²SCAN is 0.06.", "r²SCAN": 2.34, "PBEsol": 2.65, "LAK": 1.63, "PBEsol+SOC": 5.23}, {"member": "Al3Ta(112)", "note": "Its values are averaged over the thermal window at 300 K, and aren't the Fermi level's alone. With one lifetime in place of one path, its drift_lost in r²SCAN is 0.65.", "r²SCAN": 79.0, "PBEsol": 73.6, "LAK": 68.86, "PBEsol+SOC": 87.12}], "agreement": {"margin": 0.3, "all methods": {"on_each_member's_sign": {"agree": 2, "disagree": 0}, "on_each_pair's_order": {"agree": 1, "disagree": 0}}, "PBEsol against r²SCAN": {"on_each_member's_sign": {"agree": 2, "disagree": 0}, "on_each_pair's_order": {"agree": 1, "disagree": 0}, "mean_difference": -2.55, "mean_absolute_difference_as_percent_of_the_mean_size": 7.0, "mean_absolute_difference_in_changes_between_members_as_percent_of_their_mean_size": 7.4}, "LAK against r²SCAN": {"on_each_member's_sign": {"agree": 2, "disagree": 0}, "on_each_pair's_order": {"agree": 1, "disagree": 0}, "mean_difference": -5.43, "mean_absolute_difference_as_percent_of_the_mean_size": 13.3, "mean_absolute_difference_in_changes_between_members_as_percent_of_their_mean_size": 12.3}, "PBEsol+SOC against r²SCAN": {"on_each_member's_sign": {"agree": 2, "disagree": 0}, "on_each_pair's_order": {"agree": 1, "disagree": 0}, "mean_difference": 5.51, "mean_absolute_difference_as_percent_of_the_mean_size": 13.5, "mean_absolute_difference_in_changes_between_members_as_percent_of_their_mean_size": 6.8}}}]}